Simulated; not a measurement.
{"formula": "Nb3Ru4Cu", "space_group": "I4/mmm", "property": "Mössbauer parameters", "of": {"nucleus": "99Ru"}, "method": {"name": "r²SCAN", "program": "dft", "known_error": "In our tests its isomer shifts missed 11 measured ones by 0.06 mm/s on average, of a range of 1.9."}, "notes": ["The parameters are for atoms at rest. Velocities are for the γ ray of 89.4 keV. The coupling is eQVzz, for the excited level's tabulated quadrupole moment Q of +231 mb (Stone, IAEA, INDC(NDS)-0833, 2021).", "The isomer shift is against Ru metal, from the density at the nucleus by a straight line that is fitted to the measured shifts of 11 sites. Four of those are complex ions, which we calculated in salts of our own choice. We haven't compared this nucleus's calculated couplings with measured ones."], "structure": {"cell": {"a": 4.421, "c": 12.297}, "sites": [["Nb", "2a", 0, 0, 0], ["Nb", "4e", 0, 0, 0.2595], ["Ru", "8g", 0, 0.5, 0.1263], ["Cu", "2b", 0, 0, 0.5]], "relaxed_in": "r²SCAN", "starting_structure": "a guess, made by putting other elements into another crystal's structure, and relaxing or resizing it with learned potentials"}, "values": {"sites": {"Ru": {"isomer_shift_mm_per_s": -0.08, "quadrupole_coupling_mm_per_s": 0.26, "Vzz_1e21_V_per_m2": 3.31, "asymmetry": 0.56, "Vzz_axis": "at right angles to c"}}}, "ground_state": {"method": "r²SCAN", "program": "dft", "energy_above_hull_meV_per_atom": 0, "magnetic_order": "none"}, "notes_on_the_results": {"notes": ["By Löwdin's projections, Ru's d orbitals hold 7.34 electrons, and dxy + dx²−y² − (dxz + dyz)/2 − dz² is +0.07, with z along the axis of Vzz. These counts move charge from anions to cations, so they compare only between sites with like neighbours, and to about 0.03 electron. A positive imbalance makes Vzz more positive, but uneven p orbitals, which aren't counted, often outweigh it."]}, "run_times": {"this_property": ["r²SCAN single point with electric field gradients (8 atoms, 4,000 k-points): 15 s on 16 vCPUs (AMD EPYC).", "r²SCAN single point with electric field gradients (8 atoms, 1,600 k-points): 28 s on 4 vCPUs (AMD EPYC).", "r²SCAN single point (8 atoms, 800 k-points): 24 s on 4 vCPUs (AMD EPYC).", "Together these used 7.5 vCPU-minutes."]}}